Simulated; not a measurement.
{"formula": "Rh4PtIn5", "space_group": "P4/mmm", "property": "Bader charges", "method": {"name": "r²SCAN, with Bader's analysis of the density", "program": "our DFT code", "known_error": "In our tests on over 100 crystals, our DFT code's and VASP's mean charges of an element differed by 0.01 e in the median, and by about 0.3 e at most, in perchlorates, where our DFT code's match a calculation with all the electrons."}, "notes": ["Sites are numbered by element in the order of the structure's list, and are given only where an element's atoms differ by 0.05 e or more.", "A Bader charge is not an oxidation state: in a salt it's usually smaller, and in an alloy it also counts how the atoms share the space.", "Our own script averages the atoms' charges, and gives any maximum of the density on a bond between two like atoms of a non-metal or metalloid to those atoms.", "Electrons between the atoms, as in an electride, count as an atom's unless the density has a maximum there.", "The values leave out spin–orbit coupling."], "structure": {"cell": {"a": 3.147, "c": 16.86}, "sites": [["Rh", "2g", 0, 0, 0.2049], ["Rh", "2g", 0, 0, 0.402], ["Pt", "1a", 0, 0, 0], ["In", "1d", 0.5, 0.5, 0.5], ["In", "2h", 0.5, 0.5, 0.1053], ["In", "2h", 0.5, 0.5, 0.3032]], "relaxed_in": "r²SCAN", "starting_structure": "a calculated one from the Alexandria database"}, "values": {"mean_charges_e": {"Rh": -0.69, "Pt": -0.9, "In": 0.73}, "charges_of_unlike_sites_e": {"In1": 0.69, "In2": 0.79, "In3": 0.69}, "mean_basin_volumes_Å3": {"Rh": 18.0, "Pt": 20.6, "In": 14.9}}, "ground_state": {"method": "r²SCAN", "program": "our DFT code", "energy_above_hull_meV_per_atom": 32, "magnetic_order": "none"}, "run_times": {"this_property": ["Our DFT code, r²SCAN single point with Bader charges (10 atoms, 484 k-points): 22 s on 4 vCPUs (AMD EPYC)."]}}